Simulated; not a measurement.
{"formula": "Y3AgZn", "space_group": "Cmcm", "property": "orbital make-up of the electronic states", "method": {"name": "r²SCAN, with Löwdin's projections of the states", "program": "our DFT code", "known_error": "In our tests on 61 crystals, our DFT code and VASP agreed within 0.05 eV on a centre and 1 point on a share nine times in ten, but another choice of orbitals often changes a share by 10 to 60% of itself, and typically moves a centre by 0.1 eV, or by 0.3 for an early metal's d and 0.7 for a metal's p."}, "notes": ["Our DFT code projects the states on free atoms' orbitals, made orthogonal by Löwdin's method, and our own script averages over energy, so counts and shares are approximate.", "A shell's centre is the mean energy of the middle 80% of its filled states, over all its element's atoms, and its marks are the means around their 10% and 90% points. Its count includes its share of the bonds, so a formally empty shell has one too.", "In our tests against measurement (in arXiv:1505.05245 and arXiv:2007.11150), r²SCAN put the d states of Zn and Cd 1.6 to 3.2 eV too high.", "Energies are from the Fermi level, and states are counted down to −12 eV, or −17 for Y 4d and Zn 3d. A shell may have gaps between its marks, so its centre is a mean and needn't be a level. Weight in a distant band can pull a mark far out, and the centre too.", "Densities of states are of both spins, and are converged to about 5%, except beside narrow peaks and in dips. Those at the Fermi level are averaged over about 0.1 eV, so beside a steep edge they take in its tail.", "The rest of the states lies in shells that aren't named, such as most elements' outer s, or in no orbital, as between the atoms. Most metals' empty p shells aren't projected on, so their neighbours' counts and shares take in part of that weight.", "The d shell of Y is wide enough to take in part of the neighbours' states, so its weight in the filled states and at the Fermi level can be too high.", "The remaining notes are on the crystal's structure and ground state.", "r²SCAN can give a metal moments that are too large, or that the real one lacks, and can choose the wrong order."], "values": {"filled_shells": {"Y 4d": {"electrons_per_atom": 2.2, "centre_eV": -1.46, "lower_mark_eV": -4.4, "upper_mark_eV": -0.3}, "Ag 4d": {"electrons_per_atom": 9.7, "centre_eV": -5.25, "lower_mark_eV": -5.5, "upper_mark_eV": -4.9}, "Zn 3d": {"electrons_per_atom": 9.9, "centre_eV": -7.19, "lower_mark_eV": -7.2, "upper_mark_eV": -7.2}}, "states_at_the_fermi_level_per_eV_per_atom": 0.74, "mean_states_per_eV_per_atom_in_ranges_from_the_fermi_level": {"−1.5 to 0 eV": 0.75, "−0.3 to 0 eV": 0.72, "0 to 0.3 eV": 0.86, "0 to 1.5 eV": 0.88}, "shares_at_the_fermi_level_percent": {"Y 4d": 73, "Ag 4d": 2, "the rest": 25}, "states_at_the_fermi_level_per_eV_per_atom_of_its_element": {"Y 4d": 0.89, "Ag 4d": 0.075, "Zn 3d": 0.01}}, "structure": {"cell": {"a": 5.135, "b": 19.48, "c": 5.082}, "sites": [["Y", "4c", 0, 0.0661, 0.25], ["Y", "4c", 0, 0.2492, 0.25], ["Y", "4c", 0, 0.4322, 0.25], ["Ag", "4c", 0, 0.6585, 0.25], ["Zn", "4c", 0, 0.8439, 0.25]], "relaxed_in": "r²SCAN", "starting_structure": "a calculated one from the Alexandria database"}, "ground_state": {"method": "r²SCAN", "program": "our DFT code", "energy_above_hull_meV_per_atom": 26, "magnetic_order": "antiferromagnetic"}, "notes_on_the_results": {"notes": ["Within 1.5 eV of the Fermi level the density of states, per eV and atom and averaged over about 0.1 eV, is highest (1.02) at +1.05 eV. Within 1.5 eV of the Fermi level it is lowest (0.51) at −1.30 eV."]}, "run_times": {"this_property": ["Our DFT code, r²SCAN single point with density of states, 2 runs (20 atoms, 196 k-points, 1,183-point k-mesh for the density of states, spin-polarised): 21 to 22 min each on 16 vCPUs (AMD EPYC)."]}}